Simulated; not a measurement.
{"step": "(CH3)2NNH2* → CH3N(CH2)NH2* + H*", "covered_by": "(Cp)*, 3 in the cell, or 1.9 a nm²", "abbreviations": {"Cp": "cyclopentadienyl, C5H5"}, "face": "Ru(0001)", "about": "Part of a network of reactions for the thermal atomic layer deposition of Ru on itself. The slab was cut from the crystal at rev-vdW-DF2's lattice (a = 2.711, c = 4.276 Å), and is 6.4 Å thick, with its lowest 50% of atoms held. In rev-vdW-DF2's tests of this slab with Cl, CO and an adatom, a finer k-mesh than the energies' moved an energy of adsorption by up to 0.01 eV (0.5%), a wider cell (where the site was the same) by 0.01 eV (0.6%), and more held layers by 0.07 eV (3.3%), where the percentages are of those energies' mean size.", "method": "Plane-wave PAW DFT in our DFT code. rev-vdW-DF2 made the structures and vibrations, from starts that learned potentials proposed, and r²SCAN+rVV10, optB88-vdW and RPBE are single points on those structures. optB88-vdW is close kin to rev-vdW-DF2, so their agreement shows little. RPBE has no dispersion, so it binds large fragments too weakly, to the slab and to each other. A star marks what is adsorbed. Energies are electronic, with no zero-point energy unless they say so. PET-MAD ran with D3 dispersion. The slab is Ru100, with its lowest 50 atoms held, in a cell of 1.59 nm² by 25 Å, with a dipole correction. Its k-mesh is 2×2 shifted for structures and 3×3 shifted for energies, which are extrapolated from a Gaussian smearing of 0.2 eV. Each energy had a search for lower electronic states. rev-vdW-DF2's also tested for a magnet, and the other methods have spin only where it found one. In a bond or a structure the slab's atoms are marked (s) and the layer's (l), and z is from the slab's highest atom under the layer alone. Atoms count as bonded within 1.22 times the sum of their covalent radii plus 0.1 Å, and hollows of different stacking aren't told apart. Wavenumbers are with the slab held still, so by the reduced mass the stretch of a bond to one of its atoms is too low, by up to about half where that atom is much the lighter. The layer is held still too, so the stretch of a heavy atom's bond to one of its light atoms can be several times too low. The layer's copies are spectators, and whatever the equation names is added to them. Every structure has that same count, which stay whole on the slab but are arranged anew, and its energy is taken against the layer alone, as its own search arranged it, which needn't be the lowest way. What is added can squeeze the spectators into the rest of a small cell, which can cost more than on a wide face at this coverage. Only a metal atom that is added, bare or in a complex, may bond to spectators, and not if one of its ligands is their like. Any other bond to one counts as another species, and so as another step. Whether such a layer would form, or last at a process's temperature, isn't tested here. Each reactant and product is at its lowest found, in a cell of its own with the whole layer.", "the_layer_alone_in_rev-vdW-DF2": {"copies_by_their_bonds": {"C to 1 Ru (×5)": 3}}, "search": "The learned potential PET-MAD began 18 scans and 40 guesses with the bonds half made, tried tops in 112 further arrangements of the spectators, and refined the lowest. DFT tried 3 of its lowest paths, and a lower one may exist. Moves between sites, of the spectators too, are taken to be faster than the step.", "known_errors": ["Against 15 barriers of small molecules on Ru, Rh, Ir and NiAl, derived from measurements (three are those of functionals that match molecular beams, one of them RPBE), the mean absolute error was 0.41 eV (46% of the mean size) in rev-vdW-DF2, 0.50 (55%) in r²SCAN+rVV10, 0.35 (39%) in optB88-vdW and 0.16 (18%) in RPBE. On average rev-vdW-DF2 put the 7 from the gas 0.56 eV (77%) too low, the 5 splittings on the surface 0.29 eV (31%) too low and the 3 recombinations 0.28 eV (22%) too high. In rev-vdW-DF2, 29 differences between them of over 0.2 eV (0.87 on average) were 58% off, and 86% had the right sign. So rev-vdW-DF2 missed our pass mark (0.2 eV and 25%, with differences under 50% off and 85% right in sign). RPBE met it. Trends between faces are barely tested. No measured case had a halogen, a precursor or a large ligand, or was on Mo or a silicide.", "That check is of clean faces. Among spectators only two values were checked, water's binding among O on Ru and CO's barrier to burning among O on Rh (with 0.44 of a layer, against the measured 0.5), and the mean absolute error was 0.18 eV (20% of the mean size) in rev-vdW-DF2, 0.33 (37%) in r²SCAN+rVV10, 0.18 (21%) in optB88-vdW and 0.27 (30%) in RPBE. These are too few for a pass.", "A lower arrangement may exist. A fragment that is no step's reactant has seldom had such a start.", "Of 161 random states and tops on covered faces, a search twice as long from another seed found one lower by over 0.1 eV for 29 (18%), by 1.12 eV at most, and only a higher one for 25. It found one for 1 of the 2 that had none.", "In 14 random cases with no spin in the narrower cells, VASP's r²SCAN+rVV10 gave the saddles' heights over their two ends within 0.008 eV of this program's on average (1.0% of their mean size), and 0.04 eV at worst."], "outcome": "The top is a saddle that was converged on DFT's forces, with a negative curvature along its mode. DFT relaxations from its two sides gave the structures before and after it. Those could stop at 0.05 eV/Å, so either may be a shelf and no true minimum.", "top_above_the_reactants_eV": {"covered": {"rev-vdW-DF2": 0.66, "r²SCAN+rVV10": 0.71, "optB88-vdW": 0.76, "RPBE": 0.78, "range": "0.12 eV, 16% of their mean size (0.10 eV without RPBE)"}, "clean": {"rev-vdW-DF2": 0.55, "r²SCAN+rVV10": 0.54, "optB88-vdW": 0.66, "RPBE": 0.7}}, "top_above_the_free_molecule_eV": {"covered": {"rev-vdW-DF2": -0.62, "r²SCAN+rVV10": -0.82, "optB88-vdW": -0.55, "RPBE": 1.01, "range": "1.83 eV, 244% of their mean size (0.27 eV without RPBE)", "signs": "differ, but only by RPBE's"}, "clean": {"rev-vdW-DF2": -1.26, "r²SCAN+rVV10": -1.52, "optB88-vdW": -1.15, "RPBE": 0.21}}, "rise_of_the_top_from_the_clean_face_eV": {"rev-vdW-DF2": 0.64, "r²SCAN+rVV10": 0.7, "optB88-vdW": 0.59, "RPBE": 0.8, "range": "0.21 eV, 31% of their mean size (0.11 eV without RPBE)", "signs": "agree"}, "rates": {"about": "By transition-state theory, at kT/h over the highest in free energy of the top and the two sides, with no tunnelling, diffusion or count of equivalent paths. Where two fragments meet, a constant is per site, and is to be multiplied by both coverages. The adsorbate's atoms vibrate harmonically on a rigid slab, with imaginary modes and those under 50 cm⁻¹ raised to that, which understates the entropy of what is loosely bound. They leave out the layer's own vibrations and the entropy of its arrangements. The products apart have no energy here, so no rise to them is counted.", "°C": [200, 300, 400], "forward": {"rev-vdW-DF2_zero_point_change_to_the_top_eV": -0.15, "rev-vdW-DF2_prefactor_over_the_top_at_300_°C_per_s": "2.2e+12", "log10_rate_constant_per_s": {"rev-vdW-DF2": [6.9, 7.9, 8.6], "r²SCAN+rVV10": [6.4, 7.4, 8.2], "optB88-vdW": [5.8, 7.0, 7.8], "RPBE": [5.6, 6.8, 7.7], "range": [1.3, 1.1, 0.9], "range_without_RPBE": [1.1, 0.9, 0.8]}}, "from_the_gas": {"about": "Of an ideal gas that is trapped at every collision, and then either leaves or takes this step, on 15 sites a nm². It assumes a free way to where the path begins, which may be a ready hole in the layer, so the real chance may be orders of magnitude lower.", "collisions_per_site_and_s_at_10_Pa": [10000.0, 9500.0, 8700.0], "log10_chance_per_collision_if_the_way_in_is_free": {"rev-vdW-DF2": [0.0, -0.1, -0.4], "r²SCAN+rVV10": [0.0, 0.0, 0.0], "optB88-vdW": [0.0, -0.3, -0.8], "RPBE": [-15.6, -13.8, -12.5], "range": [15.6, 13.8, 12.5], "range_without_RPBE": [0.0, 0.3, 0.8]}}}, "in_rev-vdW-DF2": {"apart": {"(CH3)2NNH2*": "N to 1 Ru (×2)", "H*": "H to 3 Ru"}, "along_the_path": {"before": {"eV_against_the_top_on_the_structures_mesh": -0.49, "parting_C1–H3_Å": 1.11, "bonded": "N to 1 Ru (×2)"}, "top": {"eV_against_the_top_on_the_structures_mesh": 0.0, "parting_C1–H3_Å": 1.43, "bonded": "C to 1 Ru; H to 1 Ru; N to 1 Ru (×2)"}, "after": {"eV_against_the_top_on_the_structures_mesh": -0.96, "parting_C1–H3_Å": 2.6, "bonded": "C to 1 Ru; H to 3 Ru; N to 1 Ru (×2)"}}, "at_the_top": {"bonds_to_the_slab_Å": {"C1–Ru(s)": [2.29], "H3–Ru(s)": [1.7], "N5–Ru(s)": [2.34], "N10–Ru(s)": [2.17]}, "own_bonds_Å": {"C1–N5": 1.48, "N5–C6": 1.48, "N5–N10": 1.46}, "bader_charge_e": -0.04, "bader_charges_e": {"C1": 0.14, "N5": -0.64, "C6": 0.29, "N10": -0.68}, "work_function_eV": {"the_layer_alone": 3.97, "with_it": 3.34}, "wavenumbers_cm-1": "953i 114 141 152 208 274 300 326 427 448 503 580 605 764 783 931 1006 1026 1095 1112 1170 1192 1270 1380 1397 1425 1437 1531 1821 2812 2893 2990 3007 3054 3170 3263", "to_the_nearest_spectators_Å": ["H8–H(l) 2.14", "H4–H(l) 2.20", "H12–H(l) 3.30"], "structure_Å": "C1 0.00 0.00 2.17; H2 -0.07 -0.64 3.09; H3 -0.16 -1.20 1.42; H4 0.92 0.59 2.26; N5 -1.16 0.90 2.13; C6 -1.28 1.75 3.33; H7 -1.39 1.12 4.24; H8 -0.38 2.36 3.43; H9 -2.16 2.40 3.22; N10 -2.33 0.04 2.01; H11 -2.31 -0.71 2.72; H12 -3.18 0.62 2.15; Ru(s) 0.30 -0.49 -0.04; Ru(s) -1.10 1.81 -0.03; Ru(s) -2.46 -0.51 -0.09; H(l) 1.42 2.80 2.36; H(l) 3.09 0.68 2.56; H(l) -5.54 2.89 2.51"}}, "notes": ["Some of the clean face's values are from a cell of another width.", "In RPBE the reactant lies above the free molecule at this structure, so barriers and rates from that state mean little there."], "doubts": ["The barrier to getting through the layer from the gas has no estimate here, and may be what limits this step."], "run_times": ["a search for a fragment's layers with the learned potential PET-MAD (180 atoms): 3,117 s on 16 vCPUs (AMD EPYC).", "anneals by molecular dynamics, and relaxations with a learned potential, and not DFT (130 atoms): 112 s on one shared H100.", "relaxations with a learned potential, and not DFT (130 atoms): 1 s on one shared H100.", "rev-vdW-DF2 relaxation of a slab in our DFT code, 4 runs (130 atoms): 353 to 556 s each on 16 vCPUs (AMD EPYC).", "rev-vdW-DF2 single point on a slab in our DFT code, with a search for lower electronic states, 3 runs (130 to 142 atoms): 96 to 1,793 s each on 16 vCPUs (AMD EPYC, Intel Xeon).", "a search for a fragment's poses with the learned potential PET-MAD (112 atoms): 613 s on 16 vCPUs (AMD EPYC).", "a search for a step's saddles with the learned potential PET-MAD, 2 runs (112 to 142 atoms): 1,341 to 1,810 s each on 16 vCPUs (AMD EPYC, Intel Xeon).", "a search for a fragment's poses among spectators with the learned potential PET-MAD (142 atoms): 551 s on 16 vCPUs (AMD EPYC).", "rev-vdW-DF2 search for a saddle and its ends in our DFT code, with the learned potential PET-MAD choosing the steps (142 atoms): 1,680 s on 16 vCPUs (AMD EPYC).", "r²SCAN+rVV10 single point on a slab in our DFT code, with a search for lower electronic states, 2 runs (130 to 142 atoms): 318 to 556 s each on 16 vCPUs (AMD EPYC, Intel Xeon).", "optB88-vdW single point on a slab in our DFT code, with a search for lower electronic states, 2 runs (130 to 142 atoms): 99 to 267 s each on 16 vCPUs (AMD EPYC, Intel Xeon).", "RPBE single point on a slab in our DFT code, with a search for lower electronic states, 2 runs (130 to 142 atoms): 92 to 130 s each on 16 vCPUs (AMD EPYC, Intel Xeon).", "rev-vdW-DF2 force constants of an adsorbate by finite differences in our DFT code, 2 runs (142 atoms): 1,290 to 2,945 s each on 16 vCPUs (AMD EPYC, Intel Xeon)."]}